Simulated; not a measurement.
{"property": "adsorption energy", "adsorbate": "SiMe3F", "adsorbate_name": "fluorotrimethylsilane", "adsorbate_formula": "C3H9FSi", "surface": "bare Rh(111)", "series": ["Adsorption of trimethylsilyl compounds, Me3SiX, on bare Rh(111), changing the group X", "Adsorption of SiMe3F on the close-packed faces of bare metals, changing the metal"], "definition": "The energy of the slab with one adsorbate, less those of the relaxed clean slab and the free adsorbate, so that a negative one means binding. It has no zero-point, thermal or spin–orbit term.", "method": "Plane-wave PAW DFT, with a dipole correction and Gaussian smearing of 0.2 eV, extrapolated to none. r²SCAN+rVV10 relaxed the slabs at a cutoff of 570 eV with a shifted 2×2 mesh, and their energies are single points with a Γ-centred 3×3 mesh. rev-vdW-DF2 and vdW-DF2 each relaxed the lowest structure and its references again, with no search of its own (so a looser form may be lower in it) and with the slab scaled to its own lattice, at 510 eV (570 for vdW-DF2). The free adsorbate is in a box, at Γ with 0.01 eV of smearing, relaxed from a conformer that the learned potential OrbMol chose. The DFT code's cutoffs are the middle of a smooth edge, and its single points have its search for lower electronic states. The slab's runs have no spin, though r²SCAN+rVV10 would lower the clean one's free energy at this smearing by 0.10 eV by making it magnetic, which is probably an artefact.", "slab": "The slab was cut from the bulk crystal, with 4 atomic layers. The lowest 2 are held at the bulk's places. Its cell has 64 Rh, and one adsorbate on one side, which is 1.01 per nm².", "search": "The learned potential PET-MAD with D3 and another learned potential proposed poses from 240 starts and 48 further moves. DFT took a few steps in 10 trials, and went on to relax 3. The search was for the whole molecule, and didn't look for its reactions, whose products may lie much lower. Starts were put in contact, so a barrier may lie between the gas and a structure here.", "known_errors": "Against 16 measured energies of NH₃ and small organic molecules on Cu, Ag, Au and Pt, r²SCAN+rVV10 failed our check. It missed them by 0.22 eV on average (31% of their mean), always binding too strongly, and changes between like cases by 0.22 eV (42%). The other methods' errors in the energies were 11% in rev-vdW-DF2, 34% in vdW-DF2 and 55% in RPBE (4 cases). None of those adsorbates had F or Si. Against the RPA on its own structures, on Cu, Ru, Mo and TiN, r²SCAN+rVV10 bound molecules more strongly by 0.42 eV on average (44%, in 38 cases), and atoms and radicals by 0.45 eV (12%, in 17). rev-vdW-DF2 did so by 21% and 13%. In 70 random cases, two searches that were at least as thorough as this one differed by over 0.05 eV in five (by up to 1.2 eV, or about 50%), and in a sixth only one of them found a minimum with the molecule whole. So a lower structure is missed in a few per cent or more. In 25 cases, 1.3 to 2 times the area moved the energy by 0.02 eV on average (1%), and 0.19 at most. On ten metallic faces two more held layers moved CO's and O's energies by 0.06 eV on average (2%), and by 0.13 at most.", "adsorption_energy_eV": {"r²SCAN+rVV10": -0.65, "rev-vdW-DF2": -0.45, "vdW-DF2": -0.42}, "agreement": "The 3 functionals agree on the sign. They span 0.23 eV, or 35% of r²SCAN+rVV10's value.", "log10_of_the_desorption_rate_per_s": {"about": "Only an estimate, which takes the binding energy for the barrier. Its prefactor of 1e16 per second is assumed, and could be off by two or three powers of ten. Each 0.1 eV of error in the energy is about another, and r²SCAN+rVV10 mostly binds too strongly, so the true rate is probably higher, and may lie outside the range. A reaction may come first.", "150 °C": {"r²SCAN+rVV10": 8, "range_over_the_functionals": [8, 11]}, "300 °C": {"r²SCAN+rVV10": 10, "range_over_the_functionals": [10, 12]}}, "in_r²SCAN+rVV10": {"geometry": {"about": "A bond here is a distance within 0.4 Å of the sum of two covalent radii, or 0.3 Å with H, and a partial one within about 0.7 Å.", "binding": "Its F is near enough to the surface's Rh for a long or partial bond.", "bonds_to_the_surface": {"adsorbate F (which had bonds to 1 Si) to surface Rh": {"ang": [2.45], "bond_index_ICOBI": [0.06]}}, "height_of_its_lowest_F_over_the_outermost_Rh_ang": 2.48, "its_most_changed_bonds_free_and_adsorbed_ang": {"Si–F": [[1.61, 1.636]]}, "largest_move_in_the_slab_but_for_H_ang": {"Rh": 0.03}, "shortest_distance_to_its_periodic_images_ang": 5.85}, "parts_of_the_energy_eV": {"straining_the_slab": 0.01, "straining_the_adsorbate": 0.02, "between_its_periodic_images_without_the_slab": 0.0, "joining_the_two_in_those_shapes": -0.68}, "rVV10's_term_within_the_whole_eV": -0.42, "bader_charges_e": {"net_on_the_adsorbate's_atoms": -0.03, "at_its_closest_bonds_before_and_after": {"adsorbate F (which had bonds to 1 Si)": [-0.88, -0.89], "surface Rh": [-0.06, 0.07]}}, "dipole_of_the_free_adsorbate_debye": 1.78, "work_function_clean_and_covered_eV": [5.23, 4.27], "d_band_centre_of_the_clean_site_from_the_fermi_level_eV": {"Rh": -1.91}, "other_relaxed_structures": [{"binding": "Its H is near enough to the surface's Rh for a long or partial bond.", "closest_bonds": ["adsorbate H (which had bonds to 1 C) to surface Rh, 2.30 Å"], "energy_from_the_same_zero_eV": -0.59}], "structure": {"about": "In Å, from the slab's nearest atom, with z along the outward normal.", "cell_ang": [[10.714, 0.0, 0.0], [-5.357, 9.279, 0.0], [0.0, 0.0, 27.0]], "adsorbate": ["Si -0.94 0.55 3.60", "C -2.59 -0.26 3.36", "H -3.07 0.09 2.43", "H -3.27 -0.02 4.18", "H -2.50 -1.35 3.30", "C -0.14 0.08 5.20", "H -0.04 -1.01 5.28", "H 0.86 0.51 5.29", "H -0.73 0.42 6.05", "C -1.01 2.39 3.36", "H -0.01 2.83 3.30", "H -1.55 2.87 4.19", "H -1.55 2.66 2.44", "F 0.06 -0.04 2.45"], "nearest_atoms_of_the_slab": ["Rh 0.00 0.00 0.00", "Rh -2.69 0.00 -0.03", "Rh -1.35 2.33 -0.03", "Rh -5.36 0.00 -0.03", "Rh -2.68 4.65 -0.03", "Rh -4.03 2.33 -0.03", "Rh 0.00 4.65 -0.03", "Rh -4.02 -2.32 -0.03", "Rh 1.34 -2.33 -0.03", "Rh 2.68 0.00 -0.03", "Rh 1.34 2.33 -0.04", "Rh -1.35 -2.33 -0.04"]}}, "as_the_other_functionals_relaxed_it": {"rev-vdW-DF2": {"lattice_longer_by_percent": 0.6, "distance_from_its_F_to_Rh_ang": 2.59}, "vdW-DF2": {"lattice_longer_by_percent": 4.3, "binding": "No atom of it is within bonding distance of the surface, and it has no ordinary hydrogen bond.", "distance_from_its_F_to_Rh_ang": 2.74}}, "orbital_levels_from_the_vacuum_eV": {"about": "An empty level within 1.2 eV of the vacuum is left out.", "r²SCAN+rVV10": {"free_adsorbate": {"highest_filled": -7.49}}}, "runs_below": "They are those on the slab with its adsorbate, and any that ran out of memory. The references' had like inputs, and are left out with their warnings. The first steps were stopped after six on purpose, which the DFT code can call a failure.", "run_times": ["relaxations with a learned potential, and not DFT (78 atoms): 21 s on one shared H100.", "search for poses with the learned potential PET-MAD-S 1.6.0 and D3 (78 atoms): 704 s on 16 vCPUs (Intel Xeon).", "r²SCAN+rVV10 first steps from several poses in the DFT code, 3 runs (78 atoms): 1,190 to 2,004 s each on 8 vCPUs (AMD EPYC, Intel Xeon).", "r²SCAN+rVV10 relaxation, 2 runs (78 atoms): 111 to 470 s each on 8 vCPUs (AMD EPYC).", "r²SCAN+rVV10 single point, 2 runs (78 atoms): 412 to 1,360 s each on 8 vCPUs (AMD EPYC, Intel Xeon).", "rev-vdW-DF2 relaxation (78 atoms): 1,305 s on 8 vCPUs (Intel Xeon).", "rev-vdW-DF2 single point (78 atoms): 372 s on 8 vCPUs (Intel Xeon).", "vdW-DF2 relaxation (78 atoms): 796 s on 8 vCPUs (Intel Xeon).", "vdW-DF2 single point (78 atoms): 314 s on 8 vCPUs (Intel Xeon)."]}